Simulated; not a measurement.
{"formula": "Mg11Pd4Au9", "space_group": "Cmmm", "property": "orbital make-up of the electronic states", "method": {"name": "r²SCAN, with Löwdin's projections of the states", "program": "our DFT code", "known_error": "In our tests on 61 crystals, our DFT code and VASP agreed within 0.05 eV on a centre and 1 point on a share nine times in ten, but another choice of orbitals often changes a share by 10 to 60% of itself, and typically moves a centre by 0.1 eV, or by 0.3 for an early metal's d and 0.7 for a metal's p."}, "notes": ["Our DFT code projects the states on free atoms' orbitals, made orthogonal by Löwdin's method, and our own script averages over energy, so counts and shares are approximate.", "A shell's centre is the mean energy of the middle 80% of its filled states, over all its element's atoms, and its marks are the means around their 10% and 90% points. Its count includes its share of the bonds, so a formally empty shell has one too.", "Energies are from the Fermi level, and states are counted down to −12 eV. A shell may have gaps between its marks, so its centre is a mean and needn't be a level. Weight in a distant band can pull a mark far out, and the centre too.", "Densities of states are of both spins, and are converged to about 5%, except beside narrow peaks and in dips. Those at the Fermi level are averaged over about 0.1 eV, so beside a steep edge they take in its tail.", "These states are calculated without spin–orbit coupling, which would split Au 5d."], "caution": "Some of these results are doubtful; see the notes after them.", "structure": {"cell": {"a": 13.529, "b": 19.173, "c": 3.17}, "sites": [["Mg", "2a", 0, 0, 0], ["Mg", "4g", 0.2352, 0, 0], ["Mg", "4i", 0, 0.1807, 0], ["Mg", "4i", 0, 0.3742, 0], ["Mg", "8p", 0.2355, 0.1725, 0], ["Pd", "8q", 0.1621, 0.4159, 0.5], ["Au", "2c", 0.5, 0, 0.5], ["Au", "8q", 0.113, 0.2704, 0.5], ["Au", "8q", 0.1144, 0.0895, 0.5]], "relaxed_in": "r²SCAN", "starting_structure": "a calculated one from the Alexandria database"}, "values": {"filled_shells": {"Pd 4d": {"electrons_per_atom": 9.6, "centre_eV": -2.85, "lower_mark_eV": -4.6, "upper_mark_eV": -1.8}, "Au 5d": {"electrons_per_atom": 9.8, "centre_eV": -5.0, "lower_mark_eV": -6.0, "upper_mark_eV": -3.5}}, "states_at_the_fermi_level_per_eV_per_atom": 0.3, "mean_states_per_eV_per_atom_in_ranges_from_the_fermi_level": {"−1.5 to 0 eV": 0.3, "−0.3 to 0 eV": 0.3, "0 to 0.3 eV": 0.28, "0 to 1.5 eV": 0.27}, "shares_at_the_fermi_level_percent": {"Pd 4d": 10, "Au 5d": 7, "the rest": 83}, "states_at_the_fermi_level_per_eV_per_atom_of_its_element": {"Pd 4d": 0.18, "Au 5d": 0.054}}, "ground_state": {"method": "r²SCAN", "program": "our DFT code", "energy_above_hull_meV_per_atom": 43, "magnetic_order": "none"}, "notes_on_the_results": {"notes": ["Within 1.5 eV of the Fermi level the density of states, per eV and atom and averaged over about 0.1 eV, is highest (0.36) at the lower end of that range. Within 1.5 eV of the Fermi level it is lowest (0.24) at +1.10 eV.", "The rest of the states lies in shells that aren't named, such as most elements' outer s, or in no orbital, as between the atoms. At the Fermi level it is so large that the named shells are a poor description. Most metals' empty p shells aren't projected on, so their neighbours' counts and shares take in part of that weight."]}, "run_times": {"this_property": ["Our DFT code, r²SCAN single point with density of states (24 atoms, 176 k-points, 756-point k-mesh for the density of states): 98 s on 16 vCPUs (Intel Xeon)."]}}